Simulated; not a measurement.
{"defect": "a vacancy of N", "passivant": "2 H", "place": "1.3 Å into the GaN from interface 1, the Ga face, (0001), of GaN under SiO₂", "stack": "SiO₂ on the polar faces of GaN", "series": ["the passivants of one N vacancy (at N133, a vacancy of N) in a stack of SiO₂ on the polar faces of GaN, by the passivant", "2 H at the N vacancy of GaN in a stack of SiO₂ on the polar faces of GaN, by its depth at interface 1, the Ga face, (0001), of GaN under SiO₂"], "model": "The clean cell has 266 atoms and is 11.5 × 11.5 Å in the plane. It repeats 12 Å of GaN and 13 Å of amorphous SiO₂, with no vacuum. In the plane the GaN has r²SCAN's lattice constant (a = 3.184 Å). The film is one small, fully bonded network of about 2.3 g/cm³, which stands in for the glass. Interface 1 has 12 Ga–O bonds to the film. Interface 2 has seven N–Si and four N–Ga bonds to the film, with four Ga atoms in the film beside it. Both faces' bonding was chosen by counting electrons, to fill every bond and to offset the crystal's polarisation. The cell has one threefold Ga atom and three threefold O atoms. The cell is one of 48 networks that were annealed by switching bonds under a model of springs, with six H atoms on chosen sorts of site. The learned potential PET-MAD relaxed the lowest, and r²SCAN chose among eight for a low energy, a clean gap, a small field in the channel and a usual density. The cell was aged until 47 anneals and pushes with PET-MAD proposed nothing that r²SCAN put 0.01 eV lower. r²SCAN then relaxed its atoms and its period. A real interface has many local structures, and this is only one.", "method": "Plane-wave PAW DFT in our DFT code, with waves that fade out about a cutoff of 510 eV and end at 561, the one k-point (¼, ¼, ¼) and 0.01 eV of Gaussian smearing. The meta-GGA r²SCAN and the screened hybrid HSE06 each relaxed all the atoms, at a fixed lattice. The learned potential PET-MAD, which knows no charge, relaxed 86 starts of the bare defect and 60 with the passivant, and proposed their forms. Rough neutral single points, and then the relaxed states' orbitals, suggested which charges could be stable with the Fermi level between about -1.0 and 4.8 eV on HSE06's scale below. No charge past ±4 was tried, nor past ±2 in a cell that differs from the clean one only by an O atom or an added H. This case is an exception, as its search went on to +5. r²SCAN relaxed the likeliest forms, and any that were built by rule, with the charge +3, +2, +1, 0, −1, −2, −3 or −4 when bare and +5, +4, +3, +2, +1, 0, −1, −2, −3 or −4 with the passivant. In each charge that the bare defect or the passivated one held, it also relaxed any new form among the lowest two that another learned potential found from those forms and 32 or more distortions. For the bare and the passivated defect that search had two rounds, whose starts and forms are counted together, repeats included. The second had more and other distortions, and handed up to twice as many forms to r²SCAN. Since the first binding energies suggested that the two cells had settled differently, each was then also started from the other's stable states, with the passivant taken out or put in as ions. In the end, in the model of the images, one Gaussian and its dipole were replaced, unless that gave a lower energy, by three Gaussian charges of either sign, at the defect's centre and 4 Å above and below it, which add up to its own and are fitted to the far atoms' potential. The forms were then ranked again. HSE06 relaxed the lowest of them, and further starts. Each charge's lowest state was then solved again with a free spin and a search for lower electronic states. A charge counts only if it stays at the defect, and its periodic images are removed by this study's own solution of Komsa and Pasquarello's model for layered dielectrics. The single points are only of the charges that HSE06 holds. So small a cell can't show a shallow level. A layer's band edges are calculated apart, in the same functional on a k-mesh, and lined up by the potential at its inner atoms. They are the bulk material's, and lack a thin layer's confinement, though a monolayer's are those of the lone sheet. A crystal's have r²SCAN's shift from spin–orbit coupling, which nothing else has, and a glass's lie in the tails of its bands. No energy has vibrations or temperature.", "known_errors": "Against 10 measured activation energies of H₂'s reaction with dangling bonds and of the H's loss, with zero-point terms, HSE06 was 0.35 eV off on average (16% of their size). That missed our marks, but beat predicting no change between like cases. The others' mean misses were: HISS 0.36 eV (17%), r²SCAN 0.39 eV (18%). At the Si and Ge of a channel, its barriers counted from H₂ in the gas were on average 0.33 eV too low (21%), and its energies to free an H atom 0.48 eV too high (18%). Some of the measured barriers count from H₂ dissolved in the oxide, which could move that first error by 0.1 eV (6%) either way. Those are all in Si, SiGe, SiC or SiO₂, and no other material's, passivant's or step's energy was checked. r²SCAN's anharmonic X–H stretches were on average 2.6% from 12 measured ones, some of them on free surfaces. That failed our check, as it did no better between like cases than predicting no change. Against 10 measured levels of dangling bonds at Si and SiC under SiO₂, HSE06 was 0.58 eV off on average (28% of the gap). That failed our check, as it did no better between like cases than predicting no change. On Si its +1/0 levels were on average 0.31 eV too low (28%), and its 0/−1 levels 0.13 eV too high (12%). On SiC those of a C adatom over a second-layer C, which may not be the measured centre, were 2.01 eV too high (62%). On the hollow site, which was tried afterwards, its +1/0 level was 0.43 eV too low (13%), and its 0/−1 level 0.92 eV too high (28%). Against 46 measured levels of main-group defects in bulk crystals, placed in the middle of such stacks' channels, HSE06 gave a value for 43, and was 0.13 eV off on average (7% of the gap). That missed our marks, but beat predicting no change between like cases. Against 24 measured levels of transition metals placed likewise, HSE06 was 0.18 eV off on average (13% of the gap). That passed our check. Against 9 measured levels in insulators, which are less surely assigned, HSE06 gave a value for 7, and was 0.54 eV off on average (8% of the insulator's calculated gap), mostly too low. That missed our marks, but beat predicting no change between like cases. Against 36 measured valence offsets at insulators, HSE06 was 0.73 eV off on average (36% of their size), mostly too low. That missed our marks, but beat predicting no change between like cases. HSE06's isotropic hyperfine couplings were a median of 22% from 9 measured ones. That missed our marks, but beat predicting no change between like cases. This stack's HSE06 barrier for holes from GaN into amorphous SiO₂, at its (0001) face, is 1.16 eV (53%) under the median of 4 laboratories' measurements, which span 1.4 eV. This stack's HSE06 barrier for holes from GaN into amorphous SiO₂, at its (000-1) face, is 1.60 eV (60%) under the median of 2 laboratories' measurements, which span 1.1 eV. This stack's HSE06 barrier for electrons from GaN into amorphous SiO₂, at its (0001) face, is 0.31 eV (11%) over one laboratory's measurement. This stack's HSE06 barrier for electrons from GaN into amorphous SiO₂, at its (000-1) face, is 1.10 eV (52%) over one laboratory's measurement. A 4×4 k-mesh moved r²SCAN's formation energies of seven defects by up to 0.03 eV (about 1%) in a stack on Si that is 12 Å wide, and a Si vacancy's by 0.18 eV (about 5%) in one of 11 Å. The search for forms had one round unless the method says two, and it can miss a lower one, above all in a glass. After one round, a harder search put some charge over 0.1 eV lower in r²SCAN in 18 of 70 random defects, by 0.55 eV on average (19% of those formation energies) and up to 1.3. After two, a third round did so in 8 of 50 others, by 0.47 eV on average (23% of those formation energies) and up to 1.0. A state with fewer than two unpaired electrons had our DFT code's light search for lower electronic states, and its standard one lowered none of 180 such states. In 139 defects, VASP's r²SCAN levels on the same structures differed by 0.02 eV on average (0.8% of the first layer's HSE06 gap). In 73 cases drawn at random, a wider search from another seed found a passivated form over 0.1 eV lower in r²SCAN for 21, by up to 3.44 eV (74% of its binding energy). In 69 cases, VASP's r²SCAN binding energy on the same structures differed by 0.03 eV on average (0.5%).", "notes": ["In HSE06's charge +5 the passivant has left the vacancy's neighbours, and bonds only to O241 and O229. The stack's own O247 lies within 1.2 Å of the vacant site, so that charge's energies and levels aren't those of an open vacancy.", "In HSE06's charge +4 the passivant has left the vacancy's neighbours, and bonds only to O241 and O229. The stack's own O247 lies within 1.2 Å of the vacant site, so that charge's energies and levels aren't those of an open vacancy.", "In HSE06's charge +3 the passivant has left the vacancy's neighbours, and bonds only to O241 and O152. The stack's own O247 lies within 1.2 Å of the vacant site, so that charge's energies and levels aren't those of an open vacancy.", "In HSE06's charge +2 the passivant has left the vacancy's neighbours, and bonds only to O152 and O241. The stack's own O247 lies within 1.2 Å of the vacant site, so that charge's energies and levels aren't those of an open vacancy.", "The lone interstitial: In HSE06's charge +1 it brings the new bonds N8–Ga53 and N68–H267. In HSE06's charge −1 it brings the new bonds Ga48–H267, Ga55–H267 and Ga58–H267.", "At a level outside the gap of GaN, one of the two charges would in time give its carrier to those bands. It stays at the defect here, since this thin cell's gap is wider or its own atoms hold it.", "Bare: In HSE06's charge +3, +2, +1, 0 and −1 a neighbouring O has moved into the vacant site and left its own, which makes another defect. So a level between such a charge and another joins two different defects.", "Bare: In HSE06 these atoms have left their sites in the clean stack, by up to 2.4 Å: in charge +3 and +2, O152 and Si182; in charge 0 and −1, O152. The energies and levels of such a charge include that rearrangement.", "Bare: In charge −3 the atoms ended in different forms in HSE06 and r²SCAN, so part of their difference is one of structure.", "Bare: In HSE06's charge +3 and +2 the stack has rebonded well beyond the defect, and an atom over 5 Å away has moved by over 1 Å. Its energy and levels include that rearrangement.", "With the passivant: In HSE06's charge +5, +4, +3, +2 and +1 a neighbouring O has moved into the vacant site and left its own, which makes another defect. So a level between such a charge and another joins two different defects.", "With the passivant: In HSE06 these atoms have left their sites in the clean stack, by up to 2.4 Å: in charge +5 and +4, O152 and Si182; in charge +2 and +1, O152. The energies and levels of such a charge include that rearrangement.", "With the passivant: In charge +4 the atoms ended in different forms in HSE06 and r²SCAN, so part of their difference is one of structure.", "With the passivant: In charge +5 it lies 0.7 Å into the amorphous SiO₂ from interface 1, the Ga face, (0001), of GaN under SiO₂.", "With the passivant: In charge +4 it lies 0.7 Å into the amorphous SiO₂ from interface 1, the Ga face, (0001), of GaN under SiO₂.", "With the passivant: In charge +3 it lies 0.6 Å into the amorphous SiO₂ from interface 1, the Ga face, (0001), of GaN under SiO₂.", "With the passivant: In charge +2 it lies 0.7 Å into the amorphous SiO₂ from interface 1, the Ga face, (0001), of GaN under SiO₂.", "With the passivant: In charge +1 it lies 0.4 Å into the amorphous SiO₂ from interface 1, the Ga face, (0001), of GaN under SiO₂."], "conventions": "Edges, levels and orbitals count from each functional's own valence edge of GaN, where that layer comes nearest to the bare defect, though a lone interstitial inside that layer counts from the edge at its own place. A built-in field makes that edge vary with depth, which moves any energy that changes the charge. A binding energy is what it takes to remove the passivant, and a reaction energy is negative where passivation gives energy off. An energy at an edge or at mid-gap has the Fermi level there in GaN, and each defect in its lowest held charge. Atoms keep their numbers in the clean stack, added ones follow those, and z runs across the layers. Each near atom is at its periodic image nearest the defect, so a bond may cross the cell's edge. An IAO charge is an atom's charge in our DFT code's intrinsic atomic orbitals.", "band_edges_eV": {"HSE06": {"GaN": {"valence": 0.0, "conduction": 3.21}, "amorphous SiO₂": {"valence": -1.03, "conduction": 6.44}}, "HISS": {"GaN": {"valence": 0.0, "conduction": 4.06}, "amorphous SiO₂": {"valence": -1.33, "conduction": 7.21}}, "TASK": {"GaN": {"valence": 0.0, "conduction": 3.11}, "amorphous SiO₂": {"valence": -0.91, "conduction": 7.59}}, "r²SCAN": {"GaN": {"valence": 0.0, "conduction": 2.36}, "amorphous SiO₂": {"valence": -0.76, "conduction": 5.6}}, "G₀W₀ from HSE06, in the bulk crystal, on HSE06's scale, with no like correction to the defect's levels": {"known_error": "G₀W₀'s edges aren't shown to be better than the hybrids'. It has no vertex terms or vibrations, its gap of Si is 1.41 eV, or 26% over the 1.12 measured at room temperature, and a start from r²SCAN made seven crystals' gaps 6 to 15% narrower.", "GaN": {"valence": -0.8, "conduction": 3.11}}}, "binding_energy_eV": {"against 2 free H atoms": {"with both in charge +3": {"HSE06": 4.72, "HISS": 4.96, "r²SCAN": 4.63}, "with both in charge +2": {"HSE06": 5.02, "HISS": 5.19, "r²SCAN": 5.31}, "with both in charge +1": {"HSE06": 5.46}, "with both in charge 0": {"HSE06": 4.13, "HISS": 4.3, "r²SCAN": 4.25}, "with both in charge −1": {"HSE06": 4.8, "HISS": 5.01, "r²SCAN": 4.95}, "at the valence edge": {"HSE06": 6.78, "HISS": 7.84, "r²SCAN": 5.35}, "at the conduction edge": {"HSE06": 4.81, "HISS": 5.01, "r²SCAN": 5.28}}, "against 2 separate atoms of interstitial H, as found at one place 4.8 Å into the GaN": {"at the conduction edge, where HSE06 gives that the charge −1": {"HSE06": 3.81, "r²SCAN": 4.58}}}, "effect on the gap of GaN": {"bare, it has a deep level in the gap; with the passivant, it has a deep level in the gap, but in charge +5 and +3 the passivant has left the vacancy": ["HSE06", "HISS", "r²SCAN"], "bare, it has a deep level in the gap; with the passivant, it has a deep level in the gap, but in charge +5 and +4 the passivant has left the vacancy": ["TASK"]}, "lowest_held_charges_as_the_Fermi_level_rises_through_that_gap": {"bare": {"HSE06": ["+3", "+1", "0", "−1"], "HISS": ["+3", "+1", "0", "−1"], "TASK": ["+3", "+1", "0", "−1"], "r²SCAN": ["+3", "+1", "0"]}, "passivated": {"HSE06": ["+5", "+3", "+1"], "HISS": ["+5", "+3", "+1", "−1"], "TASK": ["+5", "+4", "+1", "−1"], "r²SCAN": ["+5", "+3", "+1"]}}, "charge_transition_levels_eV": {"bare": {"+3/+2, which are never the lowest together in HSE06": {"HSE06": 1.92, "HISS": 2.3, "TASK": 1.36, "r²SCAN": 1.61}, "+3/+1": {"HSE06": 1.63, "HISS": 2.02, "TASK": 1.3, "r²SCAN": 1.07}, "+2/+1, which are never the lowest together in HSE06": {"HSE06": 1.34, "HISS": 1.74, "TASK": 1.24, "r²SCAN": 0.53}, "+1/0": {"HSE06": 2.74, "HISS": 3.17, "TASK": 2.06, "r²SCAN": 2.05}, "0/−1": {"HSE06": 3.04, "HISS": 3.55, "TASK": 2.77, "r²SCAN": 2.49}, "−1/−2, which are never the lowest together in HSE06": {"HSE06": 4.46, "HISS": 5.06, "TASK": 3.84, "r²SCAN": 3.82}, "−1/−3": {"HSE06": 4.36, "HISS": 4.83, "TASK": 3.8, "r²SCAN": 3.75}, "−2/−3, which are never the lowest together in HSE06": {"HSE06": 4.26, "HISS": 4.6, "TASK": 3.77, "r²SCAN": 3.68}}, "passivated": {"+5/+4": {"HSE06": 1.03, "HISS": 1.46, "TASK": 0.45, "r²SCAN": 0.7}, "+5/+3": {"HSE06": 1.03, "HISS": 1.44, "TASK": 0.67, "r²SCAN": 0.36}, "+4/+3": {"HSE06": 1.03, "HISS": 1.41, "TASK": 0.9, "r²SCAN": 0.02}, "+3/+2, which are never the lowest together in HSE06": {"HSE06": 1.62, "HISS": 2.08, "TASK": 1.12, "r²SCAN": 0.93}, "+3/+1": {"HSE06": 1.26, "HISS": 1.7, "TASK": 0.64, "r²SCAN": 0.59}, "+2/+1, which are never the lowest together in HSE06": {"HSE06": 0.91, "HISS": 1.32, "TASK": 0.15, "r²SCAN": 0.26}, "+1/0, which are never the lowest together in HSE06": {"HSE06": 4.07, "HISS": 4.49, "TASK": 3.23, "r²SCAN": 3.39}, "+1/−1": {"HSE06": 3.22, "HISS": 3.66, "TASK": 2.56, "r²SCAN": 2.59}, "0/−1, which are never the lowest together in HSE06": {"HSE06": 2.36, "HISS": 2.84, "TASK": 1.9, "r²SCAN": 1.78}}}, "agreement_of_the_functionals": {"spread_of_the_binding_energy_at_mid-gap": "0.21 eV, or 4% of HSE06's binding energy", "all_give_the_reaction_with_the_elements_one_sign": true}, "bare_at_mid-gap_in_HSE06": [{"charge": "+3", "net_spin_moment_mu_B": 0, "atoms": [{"atom": "Ga149", "bonds_angstrom": {"N123": 1.892, "N135": 1.937, "O247": 1.949, "O152": 2.163}, "bond_angles_degrees": [75.5, 96.1, 108.5, 108.6, 114.2, 149.6], "iao_charge": 1.05, "iao_charge_in_the_clean_stack": 0.98}, {"atom": "Ga147", "bonds_angstrom": {"O241": 1.818, "N134": 1.917, "N131": 1.929, "O247": 2.071}, "bond_angles_degrees": [99.4, 103.2, 103.3, 108.4, 114.4, 125.8], "iao_charge": 1.01, "iao_charge_in_the_clean_stack": 0.96}, {"atom": "Ga146", "bonds_angstrom": {"N130": 1.908, "N128": 1.929, "O152": 1.984, "O247": 1.999}, "bond_angles_degrees": [78.6, 96.7, 107.8, 109.4, 113.3, 146.8], "iao_charge": 1.03, "iao_charge_in_the_clean_stack": 0.94}, {"atom": "Ga118", "bonds_angstrom": {"N102": 1.896, "N101": 1.908, "N104": 1.911, "O247": 2.024}, "bond_angles_degrees": [103.9, 104.5, 106.3, 113.5, 113.5, 113.9], "iao_charge": 0.91, "iao_charge_in_the_clean_stack": 0.85}, {"atom": "Ga148", "bonds_angstrom": {"N122": 1.866, "N130": 1.881, "N123": 1.882}, "bond_angles_degrees": [115.0, 117.4, 119.1], "iao_charge": 0.98, "iao_charge_in_the_clean_stack": 0.96}, {"atom": "O152", "bonds_angstrom": {"Si201": 1.66, "Ga146": 1.984, "Ga149": 2.163}, "bond_angles_degrees": [93.2, 124.8, 141.9], "iao_charge": -0.8, "iao_charge_in_the_clean_stack": -0.81}, {"atom": "Si182", "bonds_angstrom": {"O239": 1.573, "O254": 1.61, "O260": 1.617, "O218": 1.792}, "bond_angles_degrees": [103.5, 106.1, 108.6, 111.0, 111.4, 116.3], "iao_charge": 1.83, "iao_charge_in_the_clean_stack": 1.83}, {"atom": "O233", "bonds_angstrom": {"Si201": 1.626, "Si180": 1.645}, "bond_angles_degrees": [142.1], "iao_charge": -0.91, "iao_charge_in_the_clean_stack": -0.9}], "distances_across_the_defect_angstrom": {"Ga149–Ga146": 3.01, "Ga149–Ga118": 3.24, "Ga149–Ga147": 3.26, "Ga146–Ga118": 3.32, "Ga147–Ga146": 3.38, "Ga147–Ga118": 3.46}, "new_bonds_angstrom": {"Ga118–O247": 2.02, "Ga146–O152": 1.98, "Ga147–O247": 2.07, "Ga149–O247": 1.95, "Si179–O246": 2.02, "Si182–O218": 1.79, "Si201–O233": 1.63}, "broken_bonds_angstrom": {"Ga148–O152": 2.93, "Si182–O233": 3.52, "Si201–O247": 4.13}, "largest_move_of_a_host_atom_angstrom": {"within 5 Å": 3.22, "beyond": 1.8}, "localised_orbitals": [{"eV": 3.18, "spin": "both", "filling": 0.0, "share_on_the_near_atoms": 0.47, "largest_shares": {"Ga149": 0.17, "N135": 0.05, "Ga146": 0.05, "O152": 0.04}}], "included_correction_for_periodic_images_eV": 1.59}], "passivated_in_HSE06": [{"charge": "+5", "net_spin_moment_mu_B": 0, "atoms": [{"atom": "H267", "bonds_angstrom": {"O241": 0.966}, "iao_charge": 0.43}, {"atom": "H268", "bonds_angstrom": {"O229": 0.974}, "iao_charge": 0.41}, {"atom": "Ga149", "bonds_angstrom": {"N123": 1.849, "N135": 1.854, "O247": 1.913}, "bond_angles_degrees": [116.9, 117.3, 118.4], "iao_charge": 1.05, "iao_charge_in_the_clean_stack": 0.98}, {"atom": "Ga147", "bonds_angstrom": {"N134": 1.884, "N131": 1.905, "O241": 1.995, "O247": 1.996}, "bond_angles_degrees": [104.5, 104.5, 106.3, 108.3, 115.0, 117.7], "iao_charge": 1.03, "iao_charge_in_the_clean_stack": 0.96}, {"atom": "Ga146", "bonds_angstrom": {"O152": 1.845, "N130": 1.91, "N128": 1.929, "O247": 2.068}, "bond_angles_degrees": [84.5, 105.9, 107.2, 109.9, 110.8, 134.7], "iao_charge": 1.01, "iao_charge_in_the_clean_stack": 0.94}, {"atom": "Ga118", "bonds_angstrom": {"N102": 1.883, "N101": 1.889, "N104": 1.904, "O247": 2.145}, "bond_angles_degrees": [102.1, 102.6, 103.6, 114.6, 115.5, 115.7], "iao_charge": 0.9, "iao_charge_in_the_clean_stack": 0.85}, {"atom": "Ga136", "bonds_angstrom": {"N129": 1.872, "N121": 1.885, "N122": 1.897}, "bond_angles_degrees": [112.6, 116.1, 121.6], "iao_charge": 0.99, "iao_charge_in_the_clean_stack": 0.96}, {"atom": "O153", "bonds_angstrom": {"Si185": 1.623, "Ga150": 1.844}, "bond_angles_degrees": [116.4], "iao_charge": -0.85, "iao_charge_in_the_clean_stack": -0.81}], "distances_across_the_defect_angstrom": {"Ga149–Ga118": 3.08, "Ga149–Ga146": 3.24, "Ga149–Ga147": 3.28, "Ga147–Ga146": 3.38, "Ga147–Ga118": 3.42, "Ga146–Ga118": 3.45}, "new_bonds_angstrom": {"Ga118–O247": 2.15, "Ga146–O152": 1.85, "Ga147–O247": 2.0, "Ga149–O247": 1.91, "Si179–O246": 1.99, "Si182–O218": 1.78, "Si201–O233": 1.63, "O229–H268": 0.97, "O241–H267": 0.97}, "broken_bonds_angstrom": {"Ga136–O153": 2.85, "Ga148–O152": 3.31, "Ga149–O152": 2.97, "Si182–O233": 3.38, "Si201–O247": 4.25}, "largest_move_of_a_host_atom_angstrom": {"within 5 Å": 3.19, "beyond": 0.83}, "localised_orbitals": [{"eV": 1.72, "spin": "both", "filling": 0.0, "share_on_the_near_atoms": 0.38, "largest_shares": {"Ga149": 0.13, "O247": 0.06, "N135": 0.05, "N123": 0.04}}], "included_correction_for_periodic_images_eV": 3.66}, {"charge": "+4", "net_spin_moment_mu_B": 1, "atoms": [{"atom": "H267", "bonds_angstrom": {"O241": 0.967}, "iao_charge": 0.43}, {"atom": "H268", "bonds_angstrom": {"O229": 0.973}, "iao_charge": 0.41}, {"atom": "Ga149", "bonds_angstrom": {"N135": 1.957, "N123": 1.958, "O247": 2.193}, "bond_angles_degrees": [102.3, 106.3, 106.8], "iao_charge": 0.69, "iao_charge_in_the_clean_stack": 0.98}, {"atom": "Ga147", "bonds_angstrom": {"N134": 1.893, "N131": 1.92, "O247": 1.946, "O241": 2.01}, "bond_angles_degrees": [103.3, 104.0, 109.7, 111.5, 112.2, 116.3], "iao_charge": 1.01, "iao_charge_in_the_clean_stack": 0.96}, {"atom": "Ga146", "bonds_angstrom": {"O152": 1.831, "N130": 1.916, "N128": 1.937, "O247": 1.994}, "bond_angles_degrees": [90.9, 107.1, 108.1, 110.2, 111.6, 127.0], "iao_charge": 1.01, "iao_charge_in_the_clean_stack": 0.94}, {"atom": "Ga118", "bonds_angstrom": {"N102": 1.908, "N104": 1.908, "N101": 1.913, "O247": 2.023}, "bond_angles_degrees": [104.1, 104.2, 109.7, 112.0, 112.5, 113.7], "iao_charge": 0.91, "iao_charge_in_the_clean_stack": 0.85}, {"atom": "Ga136", "bonds_angstrom": {"N129": 1.87, "N121": 1.887, "N122": 1.895}, "bond_angles_degrees": [113.0, 116.3, 121.8], "iao_charge": 0.98, "iao_charge_in_the_clean_stack": 0.96}, {"atom": "O153", "bonds_angstrom": {"Si185": 1.617, "Ga150": 1.848}, "bond_angles_degrees": [117.3], "iao_charge": -0.86, "iao_charge_in_the_clean_stack": -0.81}], "distances_across_the_defect_angstrom": {"Ga149–Ga147": 3.26, "Ga149–Ga146": 3.3, "Ga147–Ga118": 3.3, "Ga147–Ga146": 3.31, "Ga146–Ga118": 3.34, "Ga149–Ga118": 3.44}, "new_bonds_angstrom": {"Ga118–O247": 2.02, "Ga146–O152": 1.83, "Ga147–O247": 1.95, "Ga149–O247": 2.19, "Si179–O246": 2.0, "Si182–O218": 1.79, "Si201–O233": 1.63, "O229–H268": 0.97, "O241–H267": 0.97}, "broken_bonds_angstrom": {"Ga136–O153": 2.9, "Ga148–O152": 3.47, "Ga149–O152": 2.96, "Si182–O233": 3.33, "Si201–O247": 4.31}, "largest_move_of_a_host_atom_angstrom": {"within 5 Å": 3.18, "beyond": 0.83}, "hirshfeld_spins": {"Ga149": 0.53, "N135": 0.11}, "hyperfine_couplings_MHz": [{"atom": "Ga149", "isotope": "Ga-69", "isotropic": 4093.3, "principal_values": [3998.4, 4008.1, 4273.4]}, {"atom": "O247", "isotope": "O-17", "isotropic": -62.1, "principal_values": [-77.1, -54.8, -54.5]}, {"atom": "N135", "isotope": "N-14", "isotropic": 43.2, "principal_values": [37.3, 37.5, 54.9]}, {"atom": "O152", "isotope": "O-17", "isotropic": -34.6, "principal_values": [-43.4, -30.1, -30.1]}], "localised_orbitals": [{"eV": 0.12, "spin": "up", "filling": 1.0, "share_on_the_near_atoms": 0.64, "largest_shares": {"Ga149": 0.48, "N135": 0.12, "N123": 0.08}}, {"eV": 2.03, "spin": "down", "filling": 0.0, "share_on_the_near_atoms": 0.49, "largest_shares": {"Ga149": 0.29, "N135": 0.07, "N123": 0.06, "O247": 0.05}}], "included_correction_for_periodic_images_eV": 2.38}, {"charge": "+3", "net_spin_moment_mu_B": 0, "atoms": [{"atom": "H267", "bonds_angstrom": {"O241": 0.969}, "iao_charge": 0.42}, {"atom": "H268", "bonds_angstrom": {"O152": 0.977}, "iao_charge": 0.43}, {"atom": "Ga149", "bonds_angstrom": {"N123": 1.846, "N135": 1.849, "O247": 1.889}, "bond_angles_degrees": [118.5, 118.6, 119.3], "iao_charge": 1.02, "iao_charge_in_the_clean_stack": 0.98}, {"atom": "Ga147", "bonds_angstrom": {"N134": 1.9, "N131": 1.911, "O247": 1.972, "O241": 1.989}, "bond_angles_degrees": [103.9, 106.0, 107.0, 107.7, 115.7, 115.9], "iao_charge": 1.02, "iao_charge_in_the_clean_stack": 0.96}, {"atom": "Ga146", "bonds_angstrom": {"N128": 1.948, "N130": 1.952, "O247": 2.284, "Si201": 2.489}, "bond_angles_degrees": [94.5, 100.1, 100.5, 100.8, 108.6, 145.3], "iao_charge": 0.6, "iao_charge_in_the_clean_stack": 0.94}, {"atom": "Ga118", "bonds_angstrom": {"N101": 1.882, "N102": 1.887, "N104": 1.911, "O247": 2.28}, "bond_angles_degrees": [102.1, 103.4, 104.6, 113.3, 115.2, 115.8], "iao_charge": 0.9, "iao_charge_in_the_clean_stack": 0.85}, {"atom": "Ga136", "bonds_angstrom": {"N129": 1.872, "N122": 1.886, "N121": 1.888}, "bond_angles_degrees": [114.4, 118.3, 119.6], "iao_charge": 0.98, "iao_charge_in_the_clean_stack": 0.96}, {"atom": "O153", "bonds_angstrom": {"Si185": 1.619, "Ga150": 1.822}, "bond_angles_degrees": [118.5], "iao_charge": -0.86, "iao_charge_in_the_clean_stack": -0.81}], "distances_across_the_defect_angstrom": {"Ga149–Ga118": 3.02, "Ga149–Ga147": 3.32, "Ga147–Ga118": 3.41, "Ga149–Ga146": 3.51, "Ga147–Ga146": 3.55, "Ga146–Ga118": 3.73}, "new_bonds_angstrom": {"Ga118–O247": 2.28, "Ga146–Si201": 2.49, "Ga147–O247": 1.97, "Ga149–O247": 1.89, "O152–H268": 0.98, "O241–H267": 0.97}, "broken_bonds_angstrom": {"Ga136–O153": 3.1, "Ga149–O152": 3.19, "Si201–O247": 3.66}, "largest_move_of_a_host_atom_angstrom": {"beyond": 0.28}, "localised_orbitals": [{"eV": 2.44, "spin": "both", "filling": 0.0, "share_on_the_near_atoms": 0.43, "largest_shares": {"Ga149": 0.12, "O247": 0.08, "N135": 0.04, "Ga147": 0.04}}, {"eV": 3.8, "spin": "both", "filling": 0.0, "share_on_the_near_atoms": 0.42, "largest_shares": {"Ga149": 0.16, "Ga146": 0.07, "Ga140": 0.06, "O247": 0.04}}], "included_correction_for_periodic_images_eV": 1.22}, {"charge": "+2", "net_spin_moment_mu_B": 1, "atoms": [{"atom": "H267", "bonds_angstrom": {"O152": 0.989}, "iao_charge": 0.4}, {"atom": "H268", "bonds_angstrom": {"O241": 0.968}, "iao_charge": 0.42}, {"atom": "Ga149", "bonds_angstrom": {"N123": 1.921, "N135": 1.938, "O247": 2.229}, "bond_angles_degrees": [103.7, 107.5, 108.9], "iao_charge": 0.65, "iao_charge_in_the_clean_stack": 0.98}, {"atom": "Ga147", "bonds_angstrom": {"N134": 1.899, "N131": 1.912, "O247": 1.958, "O241": 2.009}, "bond_angles_degrees": [101.6, 103.1, 109.8, 110.1, 115.8, 116.5], "iao_charge": 1.01, "iao_charge_in_the_clean_stack": 0.96}, {"atom": "Ga146", "bonds_angstrom": {"O152": 1.885, "N130": 1.885, "N128": 1.886, "O247": 1.977}, "bond_angles_degrees": [96.3, 102.5, 110.7, 112.7, 113.5, 119.2], "iao_charge": 0.99, "iao_charge_in_the_clean_stack": 0.94}, {"atom": "Ga118", "bonds_angstrom": {"N104": 1.909, "N102": 1.91, "N101": 1.912, "O247": 2.053}, "bond_angles_degrees": [103.0, 104.1, 110.1, 112.2, 112.6, 114.0], "iao_charge": 0.9, "iao_charge_in_the_clean_stack": 0.85}, {"atom": "Ga136", "bonds_angstrom": {"N129": 1.879, "N122": 1.891, "N121": 1.903}, "bond_angles_degrees": [113.3, 119.0, 119.4], "iao_charge": 0.97, "iao_charge_in_the_clean_stack": 0.96}, {"atom": "O153", "bonds_angstrom": {"Si185": 1.618, "Ga150": 1.84}, "bond_angles_degrees": [117.5], "iao_charge": -0.86, "iao_charge_in_the_clean_stack": -0.81}], "distances_across_the_defect_angstrom": {"Ga146–Ga118": 3.22, "Ga147–Ga118": 3.31, "Ga149–Ga147": 3.32, "Ga147–Ga146": 3.38, "Ga149–Ga118": 3.42, "Ga149–Ga146": 3.44}, "new_bonds_angstrom": {"Ga118–O247": 2.05, "Ga146–O152": 1.88, "Ga147–O247": 1.96, "Ga148–Si201": 2.5, "Ga149–O247": 2.23, "O152–H267": 0.99, "O241–H268": 0.97}, "broken_bonds_angstrom": {"Ga136–O153": 2.93, "Ga148–O152": 3.15, "Ga149–O152": 3.56, "Si201–O247": 3.93}, "largest_move_of_a_host_atom_angstrom": {"within 5 Å": 3.15, "beyond": 0.31}, "hirshfeld_spins": {"Ga149": 0.5, "N135": 0.09, "N123": 0.08}, "hyperfine_couplings_MHz": [{"atom": "Ga149", "isotope": "Ga-69", "isotropic": 3333.5, "principal_values": [3231.8, 3239.7, 3529.1]}, {"atom": "Ga148", "isotope": "Ga-69", "isotropic": 110.4, "principal_values": [105.3, 105.8, 120.3]}, {"atom": "O247", "isotope": "O-17", "isotropic": -77.7, "principal_values": [-94.6, -69.4, -69.1]}, {"atom": "N135", "isotope": "N-14", "isotropic": 31.6, "principal_values": [26.6, 26.8, 41.3]}], "localised_orbitals": [{"eV": 0.56, "spin": "up", "filling": 1.0, "share_on_the_near_atoms": 0.74, "largest_shares": {"Ga149": 0.45, "N135": 0.1, "N123": 0.09}}, {"eV": 2.5, "spin": "down", "filling": 0.0, "share_on_the_near_atoms": 0.66, "largest_shares": {"Ga149": 0.36, "N135": 0.07, "N123": 0.07, "O247": 0.07}}], "included_correction_for_periodic_images_eV": 0.6}, {"charge": "+1", "net_spin_moment_mu_B": 0, "atoms": [{"atom": "H267", "bonds_angstrom": {"Ga149": 1.528}, "iao_charge": -0.07}, {"atom": "H268", "bonds_angstrom": {"O152": 0.988}, "iao_charge": 0.4}, {"atom": "Ga149", "bonds_angstrom": {"H267": 1.528, "N123": 1.914, "N135": 1.933, "O247": 2.166}, "bond_angles_degrees": [97.1, 103.3, 108.4, 109.7, 114.0, 122.2], "iao_charge": 0.7, "iao_charge_in_the_clean_stack": 0.98}, {"atom": "Ga147", "bonds_angstrom": {"O241": 1.808, "N134": 1.935, "N131": 1.948, "O247": 2.023}, "bond_angles_degrees": [101.1, 105.7, 106.0, 112.4, 113.8, 117.2], "iao_charge": 1.01, "iao_charge_in_the_clean_stack": 0.96}, {"atom": "Ga146", "bonds_angstrom": {"O152": 1.885, "N130": 1.886, "N128": 1.894, "O247": 1.979}, "bond_angles_degrees": [96.8, 102.3, 111.8, 111.8, 114.8, 117.5], "iao_charge": 0.99, "iao_charge_in_the_clean_stack": 0.94}, {"atom": "Ga118", "bonds_angstrom": {"N102": 1.914, "N104": 1.917, "N101": 1.921, "O247": 2.011}, "bond_angles_degrees": [104.3, 105.8, 109.7, 111.5, 111.9, 113.2], "iao_charge": 0.9, "iao_charge_in_the_clean_stack": 0.85}, {"atom": "Ga148", "bonds_angstrom": {"N123": 1.957, "N122": 1.988, "N130": 1.999, "Si201": 2.488}, "bond_angles_degrees": [94.0, 102.0, 108.0, 108.0, 108.1, 133.3], "iao_charge": 0.58, "iao_charge_in_the_clean_stack": 0.96}, {"atom": "O152", "bonds_angstrom": {"H268": 0.988, "Si201": 1.75, "Ga146": 1.885}, "bond_angles_degrees": [110.8, 123.4, 124.9], "iao_charge": -0.73, "iao_charge_in_the_clean_stack": -0.81}], "distances_across_the_defect_angstrom": {"Ga146–Ga118": 3.2, "Ga149–Ga147": 3.31, "Ga149–Ga118": 3.37, "Ga147–Ga146": 3.37, "Ga147–Ga118": 3.37, "Ga149–Ga146": 3.41}, "new_bonds_angstrom": {"Ga118–O247": 2.01, "Ga146–O152": 1.88, "Ga147–O247": 2.02, "Ga148–Si201": 2.49, "Ga149–O247": 2.17, "Ga149–H267": 1.53, "O152–H268": 0.99}, "broken_bonds_angstrom": {"Ga148–O152": 3.12, "Ga149–O152": 3.52, "Si201–O247": 3.95}, "largest_move_of_a_host_atom_angstrom": {"within 5 Å": 3.17, "beyond": 0.22}, "included_correction_for_periodic_images_eV": 0.17, "near_atoms_angstrom": {"O247": [-0.26, -0.08, -0.85], "Ga149": [1.7, 0.49, -0.13], "H267": [1.36, 0.49, 1.36], "Ga147": [-1.5, 1.31, -0.08], "Ga146": [-0.68, -1.94, -0.32], "O152": [-0.24, -1.94, 1.51], "O241": [-1.31, 1.5, 1.7], "Ga118": [-0.18, -0.06, -2.86], "H268": [-0.88, -1.72, 2.23], "N123": [2.86, -0.82, -0.91], "N135": [2.13, 2.23, -0.84], "N134": [-0.94, 3.0, -0.86], "Si201": [1.39, -2.05, 2.15], "N130": [0.66, -3.15], "N131": [-3.23, 0.68, -0.73], "Ga148": [2.39, -2.53, -0.07], "N128": [-2.48, -2.4, -0.7], "O260": [1.3, -0.82, 3.24], "N104": [1.58, 0.44, -3.44], "N101": [-0.66, -1.85, -3.37], "N102": [-1.51, 1.2, -3.42], "Ga143": [-3.81, -1.1, -0.01], "N122": [3.66, -3.91, -0.73]}}, {"charge": "0", "net_spin_moment_mu_B": 1, "atoms": [{"atom": "H267", "bonds_angstrom": {"Ga147": 1.724, "Ga146": 1.789}, "bond_angles_degrees": [153.0], "iao_charge": -0.17}, {"atom": "H268", "bonds_angstrom": {"Ga149": 1.534}, "iao_charge": -0.07}, {"atom": "Ga149", "bonds_angstrom": {"H268": 1.534, "N123": 1.897, "N135": 1.929}, "bond_angles_degrees": [112.0, 114.1, 127.9], "iao_charge": 0.62, "iao_charge_in_the_clean_stack": 0.98}, {"atom": "Ga147", "bonds_angstrom": {"H267": 1.724, "O241": 1.793, "N131": 1.954, "N134": 1.981}, "bond_angles_degrees": [91.2, 104.8, 108.1, 110.6, 121.3, 121.8], "iao_charge": 0.9, "iao_charge_in_the_clean_stack": 0.96}, {"atom": "Ga146", "bonds_angstrom": {"O247": 1.762, "H267": 1.789, "N128": 1.91, "N130": 1.94}, "bond_angles_degrees": [95.9, 100.7, 101.1, 113.6, 122.9, 123.9], "iao_charge": 0.91, "iao_charge_in_the_clean_stack": 0.94}, {"atom": "Ga118", "bonds_angstrom": {"N104": 1.941, "N102": 1.955, "N101": 1.955}, "bond_angles_degrees": [106.0, 111.1, 113.2], "iao_charge": 0.61, "iao_charge_in_the_clean_stack": 0.85}, {"atom": "O152", "bonds_angstrom": {"Si201": 1.593, "Ga148": 1.798}, "bond_angles_degrees": [126.7], "iao_charge_in_the_clean_stack": -0.81}], "distances_across_the_defect_angstrom": {"Ga149–Ga118": 3.14, "Ga147–Ga146": 3.42, "Ga149–Ga147": 3.42, "Ga146–Ga118": 3.48, "Ga147–Ga118": 3.52, "Ga149–Ga146": 3.52}, "new_bonds_angstrom": {"Ga146–H267": 1.79, "Ga147–H267": 1.72, "Ga149–H268": 1.53}, "broken_bonds_angstrom": {"Ga149–O152": 3.2}, "largest_move_of_a_host_atom_angstrom": {"within 5 Å": 0.98, "beyond": 0.37}, "hirshfeld_spins": {"Ga118": 0.33, "Ga149": 0.14, "N104": 0.08}, "hyperfine_couplings_MHz": [{"atom": "Ga118", "isotope": "Ga-69", "isotropic": 1440.5, "principal_values": [1352.9, 1355.1, 1613.6]}, {"atom": "Ga149", "isotope": "Ga-69", "isotropic": 116.5, "principal_values": [82.2, 82.8, 184.5]}, {"atom": "Ga147", "isotope": "Ga-69", "isotropic": 92.5, "principal_values": [85.5, 86.6, 105.5]}, {"atom": "H267", "isotope": "H-1", "isotropic": 80.4, "principal_values": [73.6, 75.8, 91.7]}], "localised_orbitals": [{"eV": 1.64, "spin": "up", "filling": 1.0, "largest_shares": {"Ga118": 0.3, "H267": 0.12, "Ga149": 0.12, "N104": 0.09}}, {"eV": 3.34, "spin": "down", "filling": 0.0, "share_on_the_near_atoms": 0.79, "largest_shares": {"Ga118": 0.27, "Ga149": 0.12, "H267": 0.11, "N104": 0.07}}, {"eV": 4.26, "spin": "up", "filling": 0.0, "share_on_the_near_atoms": 0.55, "largest_shares": {"H267": 0.1, "Ga146": 0.09, "Ga147": 0.08, "N134": 0.04}}, {"eV": 4.33, "spin": "down", "filling": 0.0, "share_on_the_near_atoms": 0.5, "largest_shares": {"H267": 0.09, "Ga146": 0.08, "Ga147": 0.08, "Ga144": 0.04}}], "included_correction_for_periodic_images_eV": 0.0}, {"charge": "−1", "net_spin_moment_mu_B": 0, "atoms": [{"atom": "H267", "bonds_angstrom": {"Ga147": 1.678, "Ga146": 1.717}, "bond_angles_degrees": [168.4], "iao_charge": -0.18}, {"atom": "H268", "bonds_angstrom": {"Ga149": 1.556}, "iao_charge": -0.1}, {"atom": "Ga149", "bonds_angstrom": {"H268": 1.556, "N123": 1.967, "N135": 2.001, "Ga118": 2.599}, "bond_angles_degrees": [96.7, 101.6, 106.2, 106.7, 116.9, 126.6], "iao_charge": 0.39, "iao_charge_in_the_clean_stack": 0.98}, {"atom": "Ga147", "bonds_angstrom": {"H267": 1.678, "O241": 1.798, "N131": 1.969, "N134": 1.999}, "bond_angles_degrees": [90.6, 98.9, 103.3, 108.6, 120.9, 136.6], "iao_charge": 0.91, "iao_charge_in_the_clean_stack": 0.96}, {"atom": "Ga146", "bonds_angstrom": {"H267": 1.717, "O247": 1.775, "N128": 1.922, "N130": 1.959}, "bond_angles_degrees": [94.4, 96.3, 97.4, 111.6, 123.3, 136.3], "iao_charge": 0.91, "iao_charge_in_the_clean_stack": 0.94}, {"atom": "Ga118", "bonds_angstrom": {"N104": 2.003, "N102": 2.022, "N101": 2.027, "Ga149": 2.599}, "bond_angles_degrees": [82.0, 99.4, 105.9, 107.3, 127.7, 128.1], "iao_charge": 0.46, "iao_charge_in_the_clean_stack": 0.85}, {"atom": "O152", "bonds_angstrom": {"Si201": 1.591, "Ga148": 1.801}, "bond_angles_degrees": [126.2], "iao_charge_in_the_clean_stack": -0.81}], "distances_across_the_defect_angstrom": {"Ga149–Ga118": 2.6, "Ga149–Ga147": 3.22, "Ga149–Ga146": 3.34, "Ga147–Ga146": 3.38, "Ga146–Ga118": 3.39, "Ga147–Ga118": 3.4}, "new_bonds_angstrom": {"Ga118–Ga149": 2.6, "Ga146–H267": 1.72, "Ga147–H267": 1.68, "Ga149–H268": 1.56}, "broken_bonds_angstrom": {"Ga149–O152": 3.44}, "largest_move_of_a_host_atom_angstrom": {"within 5 Å": 1.07, "beyond": 0.43}, "localised_orbitals": [{"eV": 1.62, "spin": "both", "filling": 1.0, "share_on_the_near_atoms": 0.78, "largest_shares": {"Ga118": 0.27, "Ga149": 0.17, "N104": 0.09, "H267": 0.07}}, {"eV": 4.66, "spin": "both", "filling": 0.0, "share_on_the_near_atoms": 0.45, "largest_shares": {"Ga147": 0.08, "Ga146": 0.08, "H267": 0.06, "N134": 0.04}}], "included_correction_for_periodic_images_eV": 0.15}], "hydrogen's_vibrations_in_r²SCAN": {"charge": "+1", "stretches_with_only_that_bond's_atoms_moving_per_cm": [{"bond": "Ga149–H267", "length_angstrom": 1.523, "with_H": {"harmonic": 2127, "anharmonic_fundamental": 2075}, "with_D": {"harmonic": 1515, "anharmonic_fundamental": 1489}}, {"bond": "O152–H268", "length_angstrom": 0.991, "with_H": {"harmonic": 3213, "anharmonic_fundamental": 2907}, "with_D": {"harmonic": 2339, "anharmonic_fundamental": 2178}}], "harmonic_modes_of_its_H_with_all_other_atoms_held_per_cm": [564, 635, 775, 1078, 2116, 3125], "their_zero_point_energy_eV": {"H": 0.514, "D": 0.364}}, "higher_forms_with_the_passivant": {"charge +5": {"HSE06": [{"eV_higher": 0.44, "net_spin_moment_mu_B": 0, "new_bonds_angstrom": {"Ga118–O247": 2.1, "N128–H267": 1.03, "Ga146–O152": 1.93, "Ga147–O247": 1.99, "Ga149–O247": 1.98, "Si182–O218": 1.78, "Si201–O233": 1.64, "O241–H268": 0.97}, "broken_bonds_angstrom": {"Ga113–N128": 3.59, "Ga148–O152": 3.02, "Si182–O233": 3.56, "Si201–O247": 4.16}}], "r²SCAN": [{"eV_higher": 0.17, "net_spin_moment_mu_B": 0, "new_bonds_angstrom": {"Ga118–O247": 2.09, "N128–H267": 1.03, "Ga146–O152": 1.94, "Ga147–O247": 1.99, "Ga149–O247": 1.99, "Si182–O218": 1.78, "Si201–O233": 1.64, "O241–H268": 0.98}, "broken_bonds_angstrom": {"Ga113–N128": 3.55, "Ga148–O152": 3.01, "Si182–O233": 3.56, "Si201–O247": 4.16}}, {"eV_higher": 1.0, "net_spin_moment_mu_B": 0, "new_bonds_angstrom": {"Ga118–O247": 2.25, "Ga146–O152": 2.05, "Ga147–O247": 2.0, "Ga149–O247": 1.93, "O152–H268": 0.98, "Si179–O246": 2.02, "Si182–O218": 1.76, "Si201–O233": 1.6, "O241–H267": 0.99}, "broken_bonds_angstrom": {"Ga148–O152": 3.43, "Ga149–O152": 3.14, "Si182–O233": 3.41, "Si201–O247": 4.36}}, {"eV_higher": 1.04, "net_spin_moment_mu_B": 0, "new_bonds_angstrom": {"Ga118–O247": 2.26, "Ga146–O152": 2.07, "Ga147–O247": 2.0, "Ga149–O247": 1.93, "O152–H267": 0.98, "Si182–O218": 1.77, "Si201–O233": 1.6, "O241–H268": 0.99}, "broken_bonds_angstrom": {"Ga148–O152": 3.41, "Ga149–O152": 3.12, "Si182–O233": 3.42, "Si201–O247": 4.37}}, {"eV_higher": 1.27, "net_spin_moment_mu_B": 0, "new_bonds_angstrom": {"N104–Ga149": 2.04, "Ga118–O247": 2.07, "N135–H268": 1.03, "Ga146–O152": 2.0, "Ga147–O247": 2.06, "Ga149–O247": 1.98, "O152–H267": 1.02, "Si179–O246": 2.0, "Si182–O218": 1.77, "Si201–O233": 1.6}, "broken_bonds_angstrom": {"Ga89–N104": 2.94, "Ga120–N135": 3.35, "Ga148–O152": 3.5, "Ga149–O152": 3.3, "Si182–O233": 3.41, "Si201–O247": 4.35}}, {"eV_higher": 1.55, "net_spin_moment_mu_B": 0, "new_bonds_angstrom": {"Ga118–O247": 2.04, "N123–H268": 1.01, "N135–H267": 1.03, "Ga141–O219": 2.21, "Ga146–O152": 2.02, "Ga147–O247": 2.05, "Ga149–O247": 1.94, "Si179–O246": 2.03, "Si182–O218": 1.79, "Si201–O233": 1.62}, "broken_bonds_angstrom": {"Ga120–N135": 3.57, "N123–Ga141": 3.02, "Ga148–O152": 2.93, "Si182–O233": 3.54, "Si201–O247": 4.17}}, {"eV_higher": 1.93, "net_spin_moment_mu_B": 0, "new_bonds_angstrom": {"Ga118–O247": 2.06, "N123–H267": 1.01, "N135–H268": 1.03, "Ga141–O219": 2.13, "Ga146–O152": 1.96, "Ga147–O247": 2.03, "Ga149–O247": 1.94, "Ga150–O243": 2.23, "Si201–O233": 1.6}, "broken_bonds_angstrom": {"Ga120–N135": 3.69, "N123–Ga141": 3.02, "Ga148–O152": 2.81, "Ga150–O153": 2.84, "Si182–O233": 3.17, "Si201–O247": 4.08}}, {"eV_higher": 2.65, "net_spin_moment_mu_B": 0, "new_bonds_angstrom": {"N104–Ga149": 2.1, "Ga146–O152": 1.81, "Ga147–O247": 1.94, "Ga149–O247": 1.94, "Si201–O233": 1.61, "O241–H267": 0.97, "O247–H268": 1.03}, "broken_bonds_angstrom": {"Ga89–N104": 2.72, "Ga146–O247": 2.48, "Ga148–O152": 3.27, "Ga149–O152": 3.5, "Si182–O233": 2.88, "Si201–O247": 3.83}}, {"eV_higher": 2.72, "net_spin_moment_mu_B": 0, "new_bonds_angstrom": {"N104–Ga149": 2.19, "Ga146–O152": 1.97, "Ga147–O261": 2.06, "Ga149–O247": 1.94, "O152–H268": 1.0, "Si179–O246": 2.01, "Si182–O218": 1.77, "Si201–O233": 1.6, "O247–H267": 0.98}, "broken_bonds_angstrom": {"Ga89–N104": 2.45, "Ga136–O153": 2.79, "Ga148–O152": 3.76, "Ga149–O152": 3.82, "Si182–O233": 3.34, "Si201–O247": 4.13}}, {"eV_higher": 3.45, "net_spin_moment_mu_B": 0, "new_bonds_angstrom": {"N104–Ga149": 2.0, "N123–H268": 1.03, "Ga146–O152": 1.79, "Ga147–O247": 2.0, "Ga149–O247": 1.94, "Si201–O233": 1.6, "O247–H267": 1.02}, "broken_bonds_angstrom": {"Ga108–N123": 3.2, "Ga146–O247": 2.38, "Ga148–O152": 3.2, "Ga149–O152": 3.46, "Si182–O233": 2.82, "Si201–O247": 3.83}}]}, "charge +4": {"HSE06": [{"eV_higher": 0.49, "net_spin_moment_mu_B": 1, "new_bonds_angstrom": {"Ga118–O247": 2.01, "N128–H267": 1.03, "Ga146–O152": 1.83, "Ga147–O247": 1.94, "Ga149–O247": 2.29, "Si179–O246": 2.02, "Si182–O218": 1.78, "Si201–O233": 1.63, "O241–H268": 0.97}, "broken_bonds_angstrom": {"Ga113–N128": 3.56, "Ga148–O152": 3.29, "Ga149–O152": 2.73, "Si182–O233": 3.42, "Si201–O247": 4.32}}]}, "charge +3": {"HSE06": [{"eV_higher": 0.19, "net_spin_moment_mu_B": 0, "new_bonds_angstrom": {"Ga146–O152": 1.87, "Ga147–O247": 2.0, "Ga148–Si201": 2.49, "Ga149–O247": 1.92, "O152–H267": 1.0, "O241–H268": 0.97}, "broken_bonds_angstrom": {"Ga136–O153": 2.96, "Ga148–O152": 3.12, "Ga149–O152": 3.81, "Si201–O247": 3.84}}], "r²SCAN": [{"eV_higher": 0.04, "net_spin_moment_mu_B": 0, "new_bonds_angstrom": {"Ga118–O247": 2.24, "Ga146–Si201": 2.5, "Ga147–O247": 1.97, "Ga149–O247": 1.9, "O152–H268": 0.98, "O241–H267": 0.98}, "broken_bonds_angstrom": {"Ga136–O153": 2.86, "Ga149–O152": 3.22, "Si201–O247": 3.69}}, {"eV_higher": 0.16, "net_spin_moment_mu_B": 0, "new_bonds_angstrom": {"Ga146–O152": 1.87, "Ga147–O247": 2.0, "Ga148–Si201": 2.47, "Ga149–O247": 1.93, "O152–H267": 1.0, "O241–H268": 0.97}, "broken_bonds_angstrom": {"Ga136–O153": 2.9, "Ga148–O152": 3.12, "Ga149–O152": 3.81, "Si201–O247": 3.84}}, {"eV_higher": 0.7, "net_spin_moment_mu_B": 0, "new_bonds_angstrom": {"Ga147–O261": 2.11, "Ga149–H268": 1.77, "O229–H267": 0.98}, "broken_bonds_angstrom": {"Ga136–O153": 2.86}}, {"eV_higher": 0.82, "net_spin_moment_mu_B": 0, "new_bonds_angstrom": {"Ga118–O247": 1.94, "N128–H267": 1.03, "Ga146–O152": 1.81, "Ga147–O247": 1.9, "Si179–O246": 2.04, "Si182–O218": 1.8, "Si201–O233": 1.63, "O241–H268": 0.97}, "broken_bonds_angstrom": {"Ga113–N128": 3.5, "Ga148–O152": 3.4, "Ga149–O152": 2.85, "Si182–O233": 3.35, "Si201–O247": 4.39}}, {"eV_higher": 1.08, "net_spin_moment_mu_B": 0, "new_bonds_angstrom": {"Ga147–O261": 2.12, "Ga149–H268": 1.64, "O152–H267": 0.98}, "broken_bonds_angstrom": {"Ga136–O153": 2.91, "Ga149–O152": 3.5}}, {"eV_higher": 1.15, "net_spin_moment_mu_B": 0, "new_bonds_angstrom": {"Ga146–H268": 1.83, "Ga147–O261": 2.1, "Ga149–H268": 1.9, "O247–H267": 0.99}, "broken_bonds_angstrom": {"Ga136–O153": 2.83}}, {"eV_higher": 1.59, "net_spin_moment_mu_B": 0, "new_bonds_angstrom": {"Ga118–O247": 2.29, "Ga146–Si201": 2.41, "Ga147–O247": 2.08, "Ga149–O247": 2.05, "O241–H268": 0.98, "O247–H267": 0.97}, "broken_bonds_angstrom": {"Ga136–O153": 3.04, "Ga146–O247": 3.05, "Si201–O247": 3.66}}, {"eV_higher": 1.68, "net_spin_moment_mu_B": 0, "new_bonds_angstrom": {"Ga147–O261": 2.13, "Ga149–H267": 1.61, "O260–H268": 0.97}, "broken_bonds_angstrom": {"Ga136–O153": 3.0, "Ga149–O152": 3.2}}, {"eV_higher": 2.47, "net_spin_moment_mu_B": 0, "new_bonds_angstrom": {"N101–H268": 1.03, "Ga118–O247": 2.02, "N131–H267": 1.01, "Ga143–H156": 1.78, "Ga146–Si201": 2.42, "Ga147–O247": 1.94, "Ga149–O247": 1.92}, "broken_bonds_angstrom": {"Ga86–N101": 2.9, "N131–Ga143": 3.21, "Ga146–O247": 2.76, "Si201–O247": 3.64}}]}, "charge +2": {"r²SCAN": [{"eV_higher": 0.71, "net_spin_moment_mu_B": 1, "new_bonds_angstrom": {"Ga118–H268": 1.8, "Ga146–H268": 1.9, "Ga147–O261": 2.15, "O229–H267": 0.98}, "broken_bonds_angstrom": {"Ga136–O153": 3.04, "Ga149–O152": 2.86}}, {"eV_higher": 0.78, "net_spin_moment_mu_B": 1, "new_bonds_angstrom": {"Ga118–H268": 1.81, "Ga146–H268": 1.9, "Ga147–O261": 2.15, "O152–H267": 0.98}, "broken_bonds_angstrom": {"Ga136–O153": 3.01, "Ga149–O152": 3.12}}, {"net_spin_moment_mu_B": 1, "new_bonds_angstrom": {"Ga146–H268": 1.74, "Ga147–O261": 2.13, "O247–H267": 0.99}, "broken_bonds_angstrom": {"Ga136–O153": 3.0, "Ga149–O152": 2.92}}, {"eV_higher": 1.36, "net_spin_moment_mu_B": 1, "new_bonds_angstrom": {"Ga118–H267": 1.83, "Ga146–H267": 1.9, "Ga147–O261": 2.14, "O260–H268": 0.98}, "broken_bonds_angstrom": {"Ga136–O153": 3.06, "Ga149–O152": 3.08}}, {"eV_higher": 1.86, "net_spin_moment_mu_B": 1, "new_bonds_angstrom": {"Ga118–O247": 2.01, "N123–H267": 1.02, "N130–H268": 1.01, "Ga141–O219": 2.21, "Ga146–O152": 1.77, "Ga147–O247": 2.01, "Ga148–H155": 1.88, "Ga148–Si201": 2.44, "Ga149–O247": 2.07}, "broken_bonds_angstrom": {"N123–Ga141": 2.87, "N130–Ga148": 3.01, "Ga148–O152": 3.26, "Ga149–O152": 3.28, "Si201–O247": 3.95}}, {"eV_higher": 2.19, "net_spin_moment_mu_B": 1, "new_bonds_angstrom": {"Ga118–H267": 1.9, "Ga147–H267": 1.9, "Ga149–H155": 1.73, "Ga149–H268": 1.52}, "broken_bonds_angstrom": {"N135–Ga149": 3.03}}, {"eV_higher": 2.94, "net_spin_moment_mu_B": 1, "new_bonds_angstrom": {"N102–H267": 1.03, "Ga147–O261": 2.09, "Ga149–H268": 1.53}, "broken_bonds_angstrom": {"Ga87–N102": 2.77, "Ga136–O153": 3.01, "Ga149–O152": 3.03}}, {"eV_higher": 3.12, "net_spin_moment_mu_B": 1, "new_bonds_angstrom": {"Ga118–O247": 2.09, "N123–H268": 1.02, "Ga141–O219": 2.15, "Ga146–O152": 1.76, "Ga147–O247": 2.13, "Ga148–Si201": 2.47, "Ga149–H155": 1.93, "O247–H267": 0.98}, "broken_bonds_angstrom": {"N123–Ga141": 2.92, "Ga148–O152": 3.08, "Ga149–O152": 3.66, "Si201–O247": 4.02}}]}, "charge +1": {"r²SCAN": [{"eV_higher": 0.28, "net_spin_moment_mu_B": 0, "new_bonds_angstrom": {"Ga118–O247": 1.92, "N123–H268": 1.03, "Ga146–O152": 1.8, "Ga147–O247": 1.87, "Ga148–Si201": 2.46, "Ga149–O153": 2.23, "Ga149–O154": 2.2, "O241–H267": 0.97}, "broken_bonds_angstrom": {"N123–Ga149": 4.11, "N135–Ga149": 3.0, "Ga136–O153": 3.17, "Ga148–O152": 3.11, "Ga149–O152": 4.12, "Si201–O247": 3.97}}, {"net_spin_moment_mu_B": 0, "new_bonds_angstrom": {"Ga118–H267": 1.74, "Ga147–O261": 2.16, "Ga149–H268": 1.52}, "broken_bonds_angstrom": {"Ga136–O153": 3.06, "Ga149–O152": 3.04}}, {"eV_higher": 1.13, "net_spin_moment_mu_B": 0, "new_bonds_angstrom": {"Ga118–O247": 1.96, "Ga146–O152": 1.89, "Ga147–O247": 1.92, "Ga148–Si201": 2.48, "O152–H267": 0.99, "O241–H268": 0.98}, "broken_bonds_angstrom": {"Ga136–O153": 2.72, "Ga148–O152": 3.15, "Ga149–O152": 3.45, "Si201–O247": 4.0}}, {"eV_higher": 1.31, "net_spin_moment_mu_B": 0, "new_bonds_angstrom": {"Ga118–O247": 1.95, "Ga146–Si201": 2.52, "Ga147–O247": 1.91, "O152–H268": 0.99, "O241–H267": 0.98}, "broken_bonds_angstrom": {"Ga136–O153": 2.99, "Ga149–O152": 3.06, "Si201–O247": 3.8}}, {"eV_higher": 1.44, "net_spin_moment_mu_B": 0, "new_bonds_angstrom": {"Ga118–H268": 1.71, "Ga146–H268": 1.81, "Ga147–Ga149": 2.75, "O229–H267": 0.98}, "broken_bonds_angstrom": {"Ga136–O153": 2.85, "Ga149–O152": 3.18}}, {"eV_higher": 1.65, "net_spin_moment_mu_B": 0, "new_bonds_angstrom": {"Ga118–H268": 1.76, "Ga146–H268": 1.72, "Ga147–Ga149": 2.83, "O247–H267": 0.98}, "broken_bonds_angstrom": {"Ga136–O153": 2.76, "Ga149–O152": 3.19}}, {"eV_higher": 1.69, "net_spin_moment_mu_B": 0, "new_bonds_angstrom": {"Ga118–H267": 1.71, "Ga146–H268": 1.79, "Ga147–H268": 1.71, "Ga149–H267": 1.72}}, {"eV_higher": 2.15, "net_spin_moment_mu_B": 0, "new_bonds_angstrom": {"Ga118–H267": 1.77, "Ga146–H267": 1.85, "Ga147–O261": 2.22, "O260–H268": 1.0}, "broken_bonds_angstrom": {"Ga136–O153": 3.02, "Ga149–O152": 3.17}}]}, "charge 0": {"HSE06": [{"eV_higher": 0.11, "net_spin_moment_mu_B": 1, "new_bonds_angstrom": {"Ga118–H267": 1.62, "Ga146–H268": 1.75, "Ga147–H268": 1.7, "Ga149–H267": 1.86}, "broken_bonds_angstrom": {"Ga149–O152": 3.12}}], "r²SCAN": [{"eV_higher": 0.07, "net_spin_moment_mu_B": 1, "new_bonds_angstrom": {"Ga118–H267": 1.62, "Ga146–H268": 1.74, "Ga147–H268": 1.7, "Ga149–H267": 1.84}, "broken_bonds_angstrom": {"Ga149–O152": 3.16}}, {"eV_higher": 0.17, "net_spin_moment_mu_B": 1, "new_bonds_angstrom": {"Ga118–H267": 1.67, "Ga146–H267": 1.84, "Ga147–H268": 1.67, "Ga149–H268": 1.85}, "broken_bonds_angstrom": {"Ga149–O152": 2.99}}, {"eV_higher": 1.38, "net_spin_moment_mu_B": 1, "new_bonds_angstrom": {"N102–H267": 1.01, "Ga118–Ga146": 2.8, "Ga118–Ga149": 2.65, "Ga149–H268": 1.53}, "broken_bonds_angstrom": {"N102–Ga118": 2.9, "Ga149–O152": 3.15}}]}, "charge −1": {"r²SCAN": [{"eV_higher": 0.14, "net_spin_moment_mu_B": 0, "new_bonds_angstrom": {"Ga118–Ga149": 2.65, "N134–H267": 1.02, "Ga146–Ga147": 2.48, "Ga147–Ga149": 2.36, "O247–H268": 1.02}, "broken_bonds_angstrom": {"N131–Ga147": 3.69, "N134–Ga147": 3.61, "Ga136–O153": 2.9, "Ga149–O152": 3.53}}, {"eV_higher": 0.23, "net_spin_moment_mu_B": 0, "new_bonds_angstrom": {"Ga118–H267": 1.62, "Ga146–Ga147": 2.65, "Ga149–H267": 1.8, "Ga149–H268": 1.53}, "broken_bonds_angstrom": {"Ga149–O152": 3.27}}, {"eV_higher": 0.54, "net_spin_moment_mu_B": 0, "new_bonds_angstrom": {"Ga118–H267": 1.57, "Ga146–H268": 1.68, "Ga147–H268": 1.68}, "broken_bonds_angstrom": {"Ga149–O152": 3.23}}, {"eV_higher": 0.88, "net_spin_moment_mu_B": 0, "new_bonds_angstrom": {"Ga118–Ga149": 2.64, "N134–H268": 1.02, "Ga146–Ga147": 2.43, "Ga147–Ga149": 2.36, "O241–H267": 0.99}, "broken_bonds_angstrom": {"N131–Ga147": 3.48, "N134–Ga147": 3.54, "Ga136–O153": 3.19, "Ga149–O152": 3.67}}, {"eV_higher": 0.93, "net_spin_moment_mu_B": 0, "new_bonds_angstrom": {"Ga118–Ga147": 2.57, "Ga146–Ga147": 2.51, "Ga147–Ga149": 2.52, "O241–H268": 0.96, "O247–H267": 1.01}, "broken_bonds_angstrom": {"Ga136–O153": 3.01, "Ga147–O241": 2.53, "Ga149–O152": 3.35}}, {"eV_higher": 1.24, "net_spin_moment_mu_B": 0, "new_bonds_angstrom": {"Ga118–Ga146": 2.73, "Ga147–O261": 2.29, "Ga149–H268": 1.52, "O247–H267": 0.98}, "broken_bonds_angstrom": {"Ga136–O153": 3.06, "Ga149–O152": 3.04}}, {"eV_higher": 1.82, "net_spin_moment_mu_B": 0, "new_bonds_angstrom": {"N102–H267": 1.02, "Ga118–Ga149": 2.51, "Ga118–H267": 1.95, "Ga146–Ga147": 2.62, "Ga149–H268": 1.53}, "broken_bonds_angstrom": {"N102–Ga118": 2.86, "Ga149–O152": 3.31}}]}}, "charges_tried_and_not_held_with_the_passivant": {"HSE06": {"−2": "the charge or a change of bonds went elsewhere in the stack"}, "r²SCAN": {"−3": "an electron lay in the stack's own empty states, wholly or in part", "−4": "an electron lay in the stack's own empty states, wholly or in part"}}, "run_times": ["r²SCAN relaxation in our DFT code, 170 runs (265 to 267 atoms): 59 to 1,764 s each on 16 vCPUs (AMD EPYC, Intel Xeon, Intel Xeon 6975P-C, Intel Xeon Platinum 8488C).", "search of the defect's forms with the learned potential PET-MAD, 6 runs (265 to 267 atoms): 275 to 942 s each on 16 vCPUs (AMD EPYC, Intel Xeon).", "r²SCAN single point with a search for lower states in our DFT code, 20 runs (265 to 267 atoms): 193 to 1,739 s each on 16 vCPUs (AMD EPYC, Intel Xeon).", "r²SCAN rough single points on the proposed forms in our DFT code, 20 runs (265 to 267 atoms): 105 to 312 s each on 16 vCPUs (AMD EPYC, Intel Xeon).", "relaxations with a learned potential, and not DFT, 32 runs (265 to 267 atoms): 4 to 28 s each on one shared H100.", "HSE06 relaxation in our DFT code, 3 runs (266 to 267 atoms): 371 to 1,661 s each on 16 vCPUs (AMD EPYC, Intel Xeon).", "HSE06 single point with a search for lower states in our DFT code, 10 runs (265 to 267 atoms): 36 to 53 s each on one H200.", "HSE06 relaxation in our DFT code, 11 runs (265 to 267 atoms): 16 to 44 s each on one H200.", "r²SCAN relaxation in our DFT code, 20 runs (265 to 267 atoms): 13 to 35 s each on one H100.", "r²SCAN single point with a search for lower states in our DFT code, 8 runs (265 to 267 atoms): 13 to 21 s each on one H100.", "HSE06 relaxation in our DFT code (267 atoms): 1,028 s on 32 vCPUs (AMD EPYC).", "HSE06 relaxation in our DFT code, 15 runs (265 to 267 atoms): 17 to 55 s each on one H100.", "HSE06 single point with a search for lower states in our DFT code, 12 runs (265 to 267 atoms): 39 to 81 s each on one H100.", "HISS single point with a search for lower states in our DFT code, 9 runs (265 to 267 atoms): 55 to 98 s each on one H100.", "HISS single point with a search for lower states in our DFT code, 6 runs (265 to 266 atoms): 51 to 93 s each on one H200.", "TASK single point with a search for lower states in our DFT code, 5 runs (265 to 267 atoms): 13 to 18 s each on one H100.", "TASK single point with a search for lower states in our DFT code, 10 runs (265 to 267 atoms): 142 to 587 s each on 16 vCPUs (AMD EPYC, Intel Xeon).", "r²SCAN displacements of hydrogen in our DFT code (267 atoms): 911 s on 16 vCPUs (AMD EPYC)."]}